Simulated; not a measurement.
{"formula": "Na3La2PuTe6", "space_group": "C2/m", "property": "Bader charges", "method": {"name": "r²SCAN+rVV10, with Bader's analysis of the density", "program": "our DFT code", "known_error": "In our tests on over 100 crystals, our DFT code's and VASP's mean charges of an element differed by 0.01 e in the median, and by about 0.3 e at most, in perchlorates, where our DFT code's match a calculation with all the electrons."}, "notes": ["A Bader charge is not an oxidation state: in a salt it's usually smaller, and in an alloy it also counts how the atoms share the space.", "Our own script averages the atoms' charges, and gives any maximum of the density on a bond between two like atoms of a non-metal or metalloid to those atoms.", "The values leave out spin–orbit coupling.", "The remaining notes are on the crystal's structure and ground state.", "A partly filled 5f shell has several states in r²SCAN, and a calculation can end in one that is up to 0.1 eV per atom above the lowest, with another gap and another ranking of the magnetic orders.", "With moments on an open 5f shell, the gap in r²SCAN+rVV10 was typically one to two thirds of HSE06's in our tests, both without spin–orbit coupling, which may narrow them.", "With spin–orbit coupling a gap in r²SCAN+rVV10 is usually too narrow, so it needn't be nearer the real one than the gap without.", "r²SCAN+rVV10 can choose the wrong magnetic order, or give one to a crystal that really has none."], "caution": "The crystal's structure or ground state is in some doubt; see the notes after the results.", "values": {"mean_charges_e": {"Na": 0.86, "La": 1.75, "Pu": 1.62, "Te": -1.28}, "mean_basin_volumes_Å3": {"Na": 10.3, "La": 23.5, "Pu": 23.5, "Te": 50.3}}, "structure": {"cell": {"a": 7.954, "b": 13.732, "c": 7.835, "beta": 109.69}, "sites": [["Na", "2a", 0, 0, 0], ["Na", "4g", 0, 0.332, 0], ["La", "4h", 0, 0.1665, 0.5], ["Pu", "2d", 0, 0.5, 0.5], ["Te", "4i", 0.2535, 0, 0.7435], ["Te", "8j", 0.2448, 0.3364, 0.7439]], "relaxed_in": "r²SCAN+rVV10", "starting_structure": "a calculated one from the Alexandria database"}, "ground_state": {"method": "r²SCAN+rVV10", "program": "our DFT code", "energy_above_hull_meV_per_atom": 0, "magnetic_order": "antiferromagnetic", "kind_of_order_is_decided_in_this_method": false}, "notes_on_the_results": {"notes": ["The remaining notes are on the crystal's structure and ground state.", "The ground state's moments on plutonium are the spins alone, without the orbital moments that spin–orbit coupling brings. The real moments on plutonium, and their order, may be quite different, or they may vanish.", "The magnetic order is undecided, since the lowest states are too close to rank with confidence.", "The gap depends on the order: in r²SCAN+rVV10 and on the same k-points, another state, with a net moment of 5.0 μB per formula unit, has a gap that is 0.13 eV narrower.", "The ground state's band edges weren't searched for again with spin–orbit coupling, so its gap with that may be too wide."]}, "run_times": {"this_property": ["Our DFT code, r²SCAN+rVV10 single point with Bader charges (24 atoms, 48 k-points, spin-polarised): 3.2 min on 16 vCPUs (Intel Xeon)."]}}